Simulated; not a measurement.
{"formula": "K3CdB5O10", "space_group": "P2_1/c", "property": "relaxed structure and ground state", "method": {"name": "PBE", "program": "dft", "in_general": "The crystal is relaxed with density functional theory in a plane-wave PAW code, using PBE, a GGA functional, with spin. DFT starts from a learned potential's guess (PET-MAD or PET-OMat) where that lies near the starting structure, and from the starting structure too where the guess goes far. A few collinear magnetic orders are tried wherever a moment survives, and the relaxation keeps the starting symmetry unless such an order lowers it. All this is at 0 K, for perfectly ordered crystals, without zero-point energy, spin–orbit coupling, a Hubbard U or long-range dispersion forces."}, "values": {"volume_Å3_per_atom": 14.99, "density_g_per_cm3": 2.59, "formation_energy_eV_per_atom": -2.242, "band_gap_eV": 3.66, "least_direct_gap_eV": 3.74, "magnetic_order": "none"}, "structure": {"cell": {"a": 7.782, "b": 19.613, "c": 8.568, "beta": 119.41}, "sites": [["K", "4e", 0.1766, 0.0744, 0.1359], ["K", "4e", 0.1749, 0.0774, 0.6609], ["K", "4e", 0.2481, 0.7516, 0.0918], ["Cd", "4e", 0.3201, 0.6038, 0.3674], ["B", "4e", 0.0993, 0.1983, 0.3384], ["B", "4e", 0.3458, 0.2102, -0.0271], ["B", "4e", 0.315, 0.5808, 1.0117], ["B", "4e", 0.3201, 0.5816, 0.7258], ["B", "4e", 0.4603, 0.1655, 0.5284], ["O", "4e", 0.148, 0.2318, 0.8691], ["O", "4e", 0.0883, 0.682, 0.2756], ["O", "4e", 0.2464, 0.1498, 0.4277], ["O", "4e", 0.2407, 0.5535, 0.111], ["O", "4e", 0.251, 0.554, 0.838], ["O", "4e", 0.2489, 0.5544, 0.5604], ["O", "4e", 0.379, 0.1424, -0.0061], ["O", "4e", 0.493, 0.2403, 0.5448], ["O", "4e", 0.4442, 0.6357, 0.0696], ["O", "4e", 0.4541, 0.6351, 0.7895]], "relaxed_in": "PBE", "starting_structure": "a measured one from the Crystallography Open Database", "before_relaxation": {"space_group": "P2_1/c", "cell": {"a": 7.671, "b": 19.177, "c": 8.287, "beta": 120.98}, "sites": [["K", "4e", 0.1346, 0.0781, 0.1411], ["K", "4e", 0.1557, 0.0655, 0.7015], ["K", "4e", 0.2741, 0.7474, 0.0544], ["Cd", "4e", 0.3726, 0.5973, 0.3479], ["B", "4e", 0.0626, 0.1896, 0.3656], ["B", "4e", 0.309, 0.2165, 0.0004], ["B", "4e", 0.3367, 0.5742, 0.9767], ["B", "4e", 0.3502, 0.5694, 0.6865], ["B", "4e", 0.4313, 0.1584, 0.5632], ["O", "4e", 0.108, 0.2398, 0.8995], ["O", "4e", 0.1278, 0.6717, 0.2573], ["O", "4e", 0.213, 0.1415, 0.4584], ["O", "4e", 0.2631, 0.5475, 0.0768], ["O", "4e", 0.2666, 0.5473, 0.794], ["O", "4e", 0.2968, 0.5353, 0.5273], ["O", "4e", 0.3392, 0.1478, 0.0156], ["O", "4e", 0.4624, 0.2343, 0.5782], ["O", "4e", 0.4744, 0.6282, 0.0375], ["O", "4e", 0.4754, 0.6268, 0.7457]]}}, "measured": ["Measured at an unlisted temperature: a = 7.671 Å, b = 19.177 Å, c = 8.287 Å and β = 120.98° (Yu et al., Journal of Solid State Chemistry, 2011; COD 1563216). The relaxed volume is 9.0% larger. In the measured cell, the relaxed fractional coordinates put the farthest atom 0.67 Å from its measured place. One K atom's 7 nearest O in the measured crystal lie at a mean of 2.88 Å, and in the relaxed one the same atoms lie at a mean of 3.08 Å. Either the calculation or the measurement may be at fault, since published coordinates are often much less sure than the cell."], "notes_on_the_results": {"notes": ["Relaxed K₃CdB₅O₁₀: space group P2_1/c, 76 atoms in the primitive cell, 14.99 Å³ per atom, 2.59 g/cm³", "Neighbours: K1 has 7 O at 2.72 to 3.29 Å [2 more O at 3.78 to 3.80 Å]. K2 has 7 O (5 at 2.69 to 2.95 and 2 at 3.35 to 3.57 Å) [2 more O at 3.85 to 3.94 Å]. K3 has 7 O (6 at 2.70 to 2.80 and 1 at 3.28 Å) [1 more O at 3.65 Å]. Cd has 4 O (1 at 2.18, 2 at 2.20 and 1 at 2.21 Å) [CdO₄, with angles of 96 to 120°]. B1, B2, B3 and B4 have 3 O at 1.34 to 1.42 Å. B5 has 4 O (2 at 1.48 and 2 at 1.49 Å). O1 has 2 B at 1.41 Å (121° apart) and 3 K (1 at 3.28, 1 at 3.57 and 1 at 3.65 Å). O2 has 1 B at 1.34 Å, 1 Cd at 2.20 Å (B–O–Cd 147°) and 3 K (1 at 2.70, 1 at 2.80 and 1 at 3.29 Å). O3, O8, O9 and O10 have 2 B at 1.39 to 1.49 Å (124 to 126° apart) and 2 K at 2.72 to 3.03 Å. O4, O6 and O7 have 1 B at 1.35 Å, 1 Cd at 2.18 to 2.21 Å (B–O–Cd 117 to 120°) and 2 K at 2.69 to 2.95 Å. O5 has 2 B at 1.42 Å (121° apart) and 2 K at 2.95 and 3.35 Å. The shortest K–B distance is 3.21 Å, K–Cd 3.61 Å and K–K 3.90 Å.", "DFT ends in this structure from a learned potential's guess, which lay near the starting structure.", "Formation energy: −2.242 eV per atom, from bcc K (space group Im-3m), hcp Cd (space group P6_3/mmc), α-rhombohedral B (space group R-3m) and O₂ molecules.", "Magnetism: no moments survive from a start with parallel spins.", "Band gap (PBE): 3.66 eV, indirect, from a point near k = (0.26, 0, −0.45) to Γ. The least direct gap is 3.74 eV, at Γ. Here k is in the reciprocal axes of the conventional cell."]}, "run_times": {"this_calculation": ["The learned potential PET-MAD, first guess at the structure, which DFT may not use (76 atoms): 24 s on 4 vCPUs (Intel Xeon).", "PBE single point, 2 runs (76 atoms): 19 s (10 k-points, spin-polarised) and 37 s (48 k-points) on 16 vCPUs (AMD EPYC).", "PBE relaxation (76 atoms, 10 k-points, 10 steps): 26 s on 16 vCPUs (AMD EPYC).", "PBE single point with band energies, 2 runs (76 atoms, 10 k-points): 17 s (bands at 15 k-points) and 38 s (bands at 43 k-points) on 16 vCPUs (AMD EPYC).", "Together these used 38 vCPU-minutes."]}}